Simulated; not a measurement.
{"subject": "Segregation of O to the coincidence interface of Cu(111) with O-terminated α-Al2O3(0001)", "series": ["Guests at the coincidence interface of Cu(111) with O-terminated α-Al2O3(0001), in which the guest changes", "O at the interfaces of Cu (fcc), in which the other material or the faces that meet changes"], "method": "Plane-wave PAW r²SCAN, at a cutoff of 540 eV, with no spin–orbit coupling, zero-point energy or entropy. The periodic cell has 182 sites and one guest for every 0.72 nm² of the interface, 9.1 Å from its images. Its size is fixed, and its second interface, whose atoms are held, is 13.9 Å away across the Cu. The learned potential PET-MAD proposed forms at the interface from 66 starts. r²SCAN relaxed 6 of those forms, mostly the likeliest to be lowest. The perfect crystal, in a cell of 108 sites, was searched likewise. The starts had the guest both on sites and in holes, and an atom that it replaces goes to the perfect crystal. A guest beside a vacancy wasn't tried, and a large one may lie lower there. Nor was it tried on the sites of the Al2O3 or inside that, where it may lie lower. Relaxations ran to 0.015 eV/Å, looser than the program's default, on 6 k-points with a Gaussian smearing of 0.25 eV. Each energy is a single point on 36 k-points, at a smearing of 0.15 eV, with a search for lower electronic states, extrapolated to no smearing. In those the program solves a few k-points and interpolates to the rest, which isn't its default, and the search's trials take a coarser mesh. The other cells' meshes are about as dense. The other methods are such single points on r²SCAN's lowest structures, scaled to their own volume of Cu: PBEsol (510 eV, lengths × 0.9964) and RPBE (510 eV, lengths × 1.0269). Neighbours are an element's atoms up to 1.25 times as far as its nearest. A segregation energy is a form's energy less that of the guest's lowest form in the perfect crystal, so a negative one means that the interface binds it. Whether the guest would dissolve or precipitate isn't tested.", "known_errors": "In our tests on 6 cases at interfaces, twice the area moved the lowest segregation energy by 0.04 eV on average (8% of the mean size, and at most 0.11 eV), and the change in the work of separation by 0.07 eV on average (8% of the mean size, and at most 0.18 eV). Harder searches on other potentials found a form over 0.05 eV lower, in the bulk or at the interface, in none of 20 random cases, and on the faces in 4 of 20. None of those tests had a compound wire or SiO2. ", "lab_check": "Too few measurements could be compared to pass or fail our segregation energies at interfaces. Against the only one, a loosely measured enthalpy at Al's interface with Al₂O₃, r²SCAN bound the guest too weakly, by 57% of the measured size.", "clean_interface": {"method": "r²SCAN", "surface_cells_of_wire_and_partner": [13, 4], "angle_between_their_shortest_lattice_vectors_deg": 13.9, "wire_strain_percent": 0, "partner_principal_strains_percent": [-4.2, -4.2], "wire_thickness_A": 13.9, "partner_thickness_A": 10.4, "wire_atoms_in_a_full_layer": 13, "wire_atoms_added_at_the_interface": -1, "wires_outer_layers": [{"atoms": 12, "spacing_from_the_partners_first_layer_A": 1.38}], "pairs_across_the_interface": {"Cu-Al": {"shortest_A": 2.83, "within_3.04_A": {"pairs_per_nm2": 25.0, "mean_A": 2.91}}, "Cu-O": {"shortest_A": 1.97, "within_2.38_A": {"pairs_per_nm2": 50.0, "mean_A": 2.06}}}, "parted_face": "The faces keep the interface's own arrangement or number of atoms, so they aren't both perfect.", "work_of_adhesion_against_a_perfect_face_J_m2": 4.87, "work_of_parting_one_layer_within_the_wire_J_m2": 3.16, "bonds_that_the_partners_bare_face_formed_A": {"O-O": [1.38, 1.47, 1.48, 1.5, 1.55, 1.55]}, "found_by": "learned potentials' searches over translations and the number of the wire's atoms, with the lowest forms relaxed in r²SCAN. The orientation and termination were chosen, and the interface was kept sharp."}, "doubts": ["Some of these results are doubtful; see the notes after them."], "in_the_perfect_crystal": [{"form": "interstitial", "r²SCAN": {"nearest_site_of_the_clean_cell_A": 1.79, "guest_to_neighbours_A": {"Cu": [1.96, 1.96, 1.96, 1.96, 1.97, 1.97]}, "guest_Voronoi_volume_A3": 7.6, "largest_move_of_the_host_A": 0.18, "guest_Bader_charge_e": -1.17, "guest_Hirshfeld_moment_muB": 0.0}, "PBEsol": {"guest_Hirshfeld_moment_muB": 0.0}, "RPBE": {"guest_Hirshfeld_moment_muB": 0.0}}, {"form": "in place of Cu", "r²SCAN": {"site_without_the_guest": {"neighbours": "12 Cu at a mean 2.53 Å", "Voronoi_volume_A3": 11.4}, "guest_off_that_site_A": 0.98, "guest_to_neighbours_A": {"Cu": [2.0, 2.0, 2.0, 2.01]}, "guest_Voronoi_volume_A3": 10.8, "largest_move_of_the_host_A": 0.07, "guest_Bader_charge_e": -1.06, "guest_Hirshfeld_moment_muB": 0.0, "above_the_lowest_eV": 0.28}}], "at_the_interface": [{"form": "interstitial, 1.7 Å from the plane", "such_places_per_nm2": 1.39, "r²SCAN": {"nearest_site_of_the_clean_cell_A": 1.88, "guest_to_neighbours_A": {"Cu": [2.02, 2.02, 2.02, 2.02, 2.02, 2.02]}, "guest_Voronoi_volume_A3": 8.6, "largest_move_of_the_host_A": 0.17, "guest_Bader_charge_e": -1.12, "guest_Hirshfeld_moment_muB": 0.12, "segregation_energy_eV": -1.32}, "PBEsol": {"guest_Hirshfeld_moment_muB": 0.0}, "RPBE": {"guest_Hirshfeld_moment_muB": 0.06}}, {"form": "interstitial, 1.7 Å from the plane", "such_places_per_nm2": 4.17, "r²SCAN": {"nearest_site_of_the_clean_cell_A": 1.39, "guest_to_neighbours_A": {"Cu": [1.9, 1.94, 1.94, 2.03, 2.07, 2.08]}, "guest_Voronoi_volume_A3": 8.3, "largest_move_of_the_host_A": 0.6, "guest_Bader_charge_e": -1.14, "guest_Hirshfeld_moment_muB": 0.09, "segregation_energy_eV": -1.12}}, {"form": "interstitial, 1.7 Å from the plane", "such_places_per_nm2": 4.17, "r²SCAN": {"nearest_site_of_the_clean_cell_A": 1.52, "guest_to_neighbours_A": {"Cu": [1.93, 1.97, 1.97, 2.02, 2.11, 2.13]}, "guest_Voronoi_volume_A3": 8.6, "largest_move_of_the_host_A": 0.51, "guest_Bader_charge_e": -1.11, "guest_Hirshfeld_moment_muB": 0.11, "segregation_energy_eV": -0.96}}, {"form": "in place of Cu, 1.8 Å from the plane", "such_places_per_nm2": 4.17, "r²SCAN": {"site_without_the_guest": {"neighbours": "12 Cu at a mean 2.55 Å", "Voronoi_volume_A3": 11.6}, "guest_off_that_site_A": 1.24, "guest_to_neighbours_A": {"Cu": [1.92, 1.97, 1.97, 2.03, 2.04]}, "guest_Voronoi_volume_A3": 10.4, "largest_move_of_the_host_A": 0.35, "guest_Bader_charge_e": -1.11, "guest_Hirshfeld_moment_muB": 0.11, "segregation_energy_eV": -0.87}}, {"form": "interstitial, 1.6 Å from the plane", "such_places_per_nm2": 1.39, "r²SCAN": {"nearest_site_of_the_clean_cell_A": 1.75, "guest_to_neighbours_A": {"Cu": [1.94, 1.95, 1.95, 2.01, 2.01, 2.02]}, "guest_Voronoi_volume_A3": 7.8, "largest_move_of_the_host_A": 0.21, "guest_Bader_charge_e": -1.14, "guest_Hirshfeld_moment_muB": 0.1, "segregation_energy_eV": -0.77}}, {"form": "off its site, 1.7 Å from the plane, with one Cu site left empty 1.5 Å away", "such_places_per_nm2": 4.17, "r²SCAN": {"site_without_the_guest": {"neighbours": "3 O at a mean 2.04 Å and 8 Cu at a mean 2.63 Å", "Voronoi_volume_A3": 10.6}, "guest_off_that_site_A": 1.52, "guest_to_neighbours_A": {"Cu": [1.89, 1.9, 1.94, 1.95, 2.07]}, "guest_Voronoi_volume_A3": 9.4, "largest_move_of_the_host_A": 0.56, "guest_Bader_charge_e": -1.1, "guest_Hirshfeld_moment_muB": 0.07, "segregation_energy_eV": -0.76}}], "lowest_form": {"segregation_energy_eV": {"r²SCAN": -1.32, "PBEsol": -1.14, "RPBE": -1.02}, "agreement": "The methods agree on the sign. In r²SCAN, PBEsol and RPBE the interface binds the guest. They span 0.30 eV, or 23% of the largest."}, "cohesion": {"method": "The cell is parted between its two materials by 13 Å of vacuum, with a dipole correction, and relaxed. The change in the work of separation is the guest's energy on the faces less that in its lowest form at the interface (Rice and Wang's measure), so a positive one strengthens it and a negative one embrittles it. This is ideal brittle parting, with no plasticity, and it matters only as far as the guest gathers there. r²SCAN relaxed 3 of the potential's forms on the faces. Places that would also send a loosely bound Cu atom of the face to the perfect crystal aren't counted. The two materials stay joined at the cell's second interface.", "lab_check": "This sort missed its lab check, of the sign of a guest's effect on adhesion. With the guest in the lowest form that counted on either face, r²SCAN (in some cases r²SCAN+rVV10) had the right sign in 12 of 13 cases where it lowers a measured adhesion, and in 6 of 11 where it raises one (3 of 11 before we found values on oxides' faces unsound, and stopped counting them). With the guest kept on the wire's face those were 9 of 13 and 9 of 11. Most of the measurements are loose, and a bare face can be far more reactive than a real one.", "doubts": ["The bare oxygen-rich face is far more reactive than a real one, and the lowest way of pairing its oxygens wasn't searched for.", "Some of these results are doubtful; see the notes after them."], "with_the_guest_on_the_face_of_the_wire": {"form": "added, 0.8 Å beyond the outermost plane of the face of Cu", "r²SCAN": {"guest_to_neighbours_A": {"Cu": [1.87, 1.87, 1.87]}, "largest_move_of_the_host_A": 0.69, "guest_Bader_charge_e": -1.06, "guest_Hirshfeld_moment_muB": 0.0, "change_in_work_function_eV": 0.16, "segregation_energy_eV": -2.29}, "PBEsol": {"guest_Hirshfeld_moment_muB": 0.0}, "RPBE": {"guest_Hirshfeld_moment_muB": 0.0}, "change_in_work_of_separation_eV_per_guest": {"r²SCAN": -0.97, "PBEsol": -1.23, "RPBE": -1.13}, "at_this_coverage": {"r²SCAN": {"J_m2": -0.22, "percent_of_the_clean_work": -4.0}}, "agreement": "The methods agree on the sign. In r²SCAN, PBEsol and RPBE it lowers the work of this parting, which may not be the easiest. They span 0.26 eV, or 21% of the largest."}, "with_the_guest_on_the_face_of_the_other_material": "No value is given. That parting may be the easier one.", "notes_on_the_results": {"doubts": ["In r²SCAN and RPBE, on the faces, the cell without the guest is magnetic, which may be an artefact.", "The clean Cu parts more easily within itself, so this isn't where the joint would break, and its own atoms may also gain by staying on the other face.", "So its faces are metastable, and the value of a guest that disturbs them is unsure by up to about 2.3 eV."]}}, "structure": {"about": "The lowest form at the interface, relaxed in r²SCAN, in Å, from the guest outwards. The interface is normal to z.", "cell": [[8.849, 2.19, 0.0], [-6.321, 6.569, 0.0], [-5.057, 1.46, 24.234]], "atoms": "O 0.00 0.00 0.00; Cu -1.39 0.71 -1.28; Cu 0.08 -1.56 -1.28; Cu 1.67 0.32 1.08; Cu 1.32 0.85 -1.28; Cu -0.56 -1.61 1.08; Cu -1.12 1.29 1.08; O 0.95 -1.18 2.35; O 0.54 1.41 2.35; O -1.50 -0.24 2.35; Cu -2.48 -1.57 -1.18; Cu -0.12 2.93 -1.18; Cu 2.60 -1.36 -1.18; Cu 2.08 -2.27 0.95; Cu 0.92 2.94 0.95; Cu -3.01 -0.67 0.95; Al 0.00 0.00 3.36; Cu -1.26 -0.75 -3.27; Cu 1.28 -0.72 -3.27; Cu -0.02 1.47 -3.27; O 2.95 0.82 2.37; O -0.77 -2.97 2.37; O -2.19 2.15 2.37; Cu -3.82 0.68 -1.13; Cu 1.33 -3.65 -1.12; Cu 2.50 2.97 -1.13; Cu -2.59 2.92 -1.10; Cu -1.23 -3.70 -1.10; Cu 3.83 0.78 -1.10; Cu 3.94 -0.51 0.94; Cu -1.53 3.67 0.94; Cu -2.41 -3.16 0.94; Cu -3.66 1.86 0.96; Cu 0.00 -2.96 -3.23; Cu -2.56 1.49 -3.23; Cu 2.57 1.48 -3.23; Al 1.89 1.83 3.61; Al 0.63 -2.55 3.61; Al -2.54 0.73 3.61; O -3.94 0.34 2.38; O 3.66 -1.88 2.35; O -0.20 4.12 2.35; O -3.47 -2.23 2.35; O 1.37 0.35 4.58; O -0.39 -1.37 4.58; O -1.00 1.02 4.58; Cu -3.76 -0.73 -3.20; Cu 2.51 -2.89 -3.20; Cu 1.25 3.62 -3.20; Cu 3.82 -0.70 -3.21; Cu 0.00 0.00 -5.32; Cu 5.06 -1.46 -1.12; Cu -5.41 0.05 0.96; O 2.16 -2.27 4.59; O 0.87 3.01 4.59; O -3.05 -0.74 4.59; Al -4.42 -1.10 3.37; Al -3.16 3.29 3.37; Cu 2.54 0.00 -5.29; Cu -1.27 -2.20 -5.29; Cu 1.24 -2.20 -5.30; Cu -1.27 2.20 -5.29; Cu 1.28 2.18 -5.30; Cu -2.53 0.02 -5.30; Al -0.01 0.00 5.93; O -4.65 2.99 2.39; Al 2.53 -0.73 5.47; Al -0.64 2.56 5.47; Al -1.90 -1.83 5.47; O -3.54 1.92 4.59; O 4.04 -0.28 4.58; O -2.27 -3.36 4.58; O -1.78 3.64 4.58; Cu -5.06 1.46 -3.20; Al 5.05 -1.46 3.59; Cu 5.02 -2.91 -3.21; Cu -6.10 2.47 0.96; Cu 3.78 -2.18 -5.26; Cu -0.01 -4.40 -5.28; Cu 3.81 2.20 -5.28; Cu -3.81 2.20 -5.28; O 1.16 -1.07 6.78; O 0.34 1.55 6.78; O -1.52 -0.47 6.78; O -6.59 1.05 2.39; O -5.43 -0.08 4.59; Cu 6.34 -0.77 -3.21; Cu 5.07 0.01 -5.26; O 2.92 0.62 6.79; O -0.93 -2.84 6.79; O -2.00 2.22 6.79; Al -4.43 -1.10 5.94; Al -3.17 3.29 5.94; Cu -0.02 -1.46 -7.36; Cu 1.27 0.72 -7.36; Cu -1.26 0.75 -7.36; Al -5.06 1.46 5.47; O 3.50 -1.74 6.80; O -0.25 3.91 6.80; O -3.27 -2.17 6.80; Cu 2.50 -1.48 -7.33; Cu 0.02 2.91 -7.33; Cu -2.54 -1.43 -7.33; O -4.09 0.45 6.79; Al 1.89 1.82 7.67; Al 0.63 -2.55 7.67; Al -2.53 0.73 7.67; O -6.22 2.55 4.59; Cu 3.79 0.73 -7.32; Cu 1.25 -3.67 -7.37; Cu 2.55 2.92 -7.37; Cu -3.81 0.75 -7.37; Cu 6.32 -2.21 -5.26; Al 2.52 -0.73 8.14; Al -0.63 2.55 8.14; Al -1.90 -1.82 8.14; Al -7.60 2.19 3.37; O -4.68 2.81 6.79; Cu 5.05 -1.46 -7.29; Cu 3.78 -3.64 -7.32; O 1.47 0.47 8.97; O -0.34 -1.52 8.97; O -1.15 1.05 8.97; Al 5.05 -1.46 7.68; O -6.42 1.12 6.79; O 2.02 -2.24 9.00; O 0.92 2.88 9.00; O -2.96 -0.64 9.00; Cu 1.22 -0.75 -9.42; Cu 0.03 1.44 -9.41; Cu -1.28 -0.68 -9.41; Al -5.06 1.46 8.13; O -3.51 1.76 9.00; Cu 0.00 -2.94 -9.41; Cu 2.54 1.48 -9.41; Cu -2.55 1.47 -9.41; Al -7.59 2.19 5.94; O 4.07 -0.43 9.03; O -2.42 -3.31 9.03; O -1.67 3.75 9.03; Al -0.01 0.00 10.02; Cu 3.77 -0.74 -9.33; Cu 2.52 -2.95 -9.40; Al 1.87 1.80 10.23; Al 0.62 -2.53 10.23; Al -2.51 0.73 10.23; O -5.58 -0.03 9.00; Cu 7.58 -1.46 -7.32; Cu 5.02 1.48 -9.40; Cu -5.06 1.46 -9.60; Al -3.17 3.26 10.00; Al -4.45 -1.08 10.00; Cu 5.07 -2.92 -9.33; O -6.10 2.66 9.00; O 1.00 -1.07 11.15; O 0.42 1.41 11.15; O -1.44 -0.33 11.15; Cu 6.31 -0.71 -9.33; Al 5.05 -1.46 10.25; Cu 2.46 -0.04 -11.33; Cu -1.27 -2.12 -11.33; Cu -1.21 2.16 -11.33; O 2.98 0.78 11.21; O -0.82 -2.98 11.21; O -2.18 2.20 11.21; Cu 1.33 -2.23 -11.43; Cu 1.26 2.27 -11.43; Cu -2.60 -0.04 -11.43; O -3.96 0.30 11.21; Cu -0.01 0.00 -11.92; O -3.55 -2.17 11.29; Cu 3.84 -2.21 -11.33; Cu 3.70 2.03 -11.64; Cu 5.01 -0.03 -11.33; Cu 7.61 -2.90 -9.40; O -2.67 4.59 11.29; O -4.60 2.99 11.21; Cu 2.71 -4.38 -11.64; Al -7.57 2.20 10.00; O -6.62 1.09 11.21; Cu 6.31 -2.14 -11.33; O -8.96 1.97 11.29; Cu 8.75 -2.03 -11.64"}, "notes_on_the_results": {"doubts": ["In r²SCAN and RPBE, at the interface, the cell without the guest is magnetic, which may be an artefact."]}, "run_times": ["relaxations with the learned potential PET-MAD, which propose the guest's sites, 3 runs (108 to 182 atoms): 90 to 892 s each on 16 vCPUs (AMD EPYC).", "r²SCAN relaxation, 5 runs (108 to 182 atoms): 102 to 314 s each on 8 vCPUs (AMD EPYC).", "r²SCAN single point, with a search for lower electronic states, in the DFT code, 6 runs (108 to 183 atoms): 39 to 153 s each on one H200.", "PBEsol stresses of the perfect crystal, for its lattice, in the DFT code (1 atoms): 4 s on 16 vCPUs (AMD EPYC).", "PBEsol single point, with a search for lower electronic states, in the DFT code, 3 runs (108 to 183 atoms): 24 to 72 s each on one H200.", "RPBE stresses of the perfect crystal, for its lattice, in the DFT code (1 atoms): 5 s on 16 vCPUs (AMD EPYC).", "RPBE single point, with a search for lower electronic states, in the DFT code, 4 runs (108 to 183 atoms): 30 to 97 s each on one H200.", "r²SCAN relaxation, 12 runs (181 to 183 atoms): 153 to 1,732 s each on 16 vCPUs (AMD EPYC, Intel Xeon).", "r²SCAN single point, with a search for lower electronic states, in the DFT code, in which at least one calculation stopped for want of memory, 2 runs (182 atoms): 1,201 to 1,398 s each on 16 vCPUs (AMD EPYC).", "r²SCAN single point, with a search for lower electronic states, in the DFT code, 7 runs (182 to 183 atoms): 797 to 4,439 s each on 32 vCPUs (AMD EPYC, Intel Xeon).", "PBEsol single point, with a search for lower electronic states, in the DFT code, 2 runs (182 to 183 atoms): 70 to 71 s each on one H100.", "PBEsol single point, with a search for lower electronic states, in the DFT code, 2 runs (182 to 183 atoms): 472 to 1,989 s each on 32 vCPUs (AMD EPYC).", "RPBE single point, with a search for lower electronic states, in the DFT code, 2 runs (182 to 183 atoms): 505 to 2,203 s each on 32 vCPUs (AMD EPYC, Intel Xeon).", "r²SCAN relaxation (181 atoms): 34 s on one H100.", "r²SCAN relaxation, 4 runs (182 to 183 atoms): 23 to 47 s each on one H200.", "RPBE single point, with a search for lower electronic states, in the DFT code (182 atoms): 90 s on one H100."]}